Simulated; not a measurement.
{"material": "amorphous Si₆₂Zr₂₁Ca₁₂Zn₅ oxide", "family": "silicate glasses and oxynitrides", "design": {"base": "Si", "second": "Zn", "second_percent": 5, "third": "Ca", "third_percent": 12, "fourth": "Zr", "fourth_percent": 21, "nitrogen": 0}, "nominal_atomic_percent": {"Ca": 4.24, "O": 64.66, "Si": 21.91, "Zn": 1.77, "Zr": 7.42}, "method": "One cell of this glass, which learned potentials quenched from the melt and DFT then relaxed. One cell's values scatter about the glass's. Springs kept the hot anions from pairing. So fast a quench leaves more disorder than a real glass has, and the composition may really crystallise or unmix. VASP then calculated the cells in r²SCAN+rVV10 at one k-point, without spin. A cell counts as relaxed if no force is over 0.15 eV/Å. A learned potential proposes how the ions follow a strain or a field, and directions in which it slides are pinned. That can leave one cell's modulus a fifth too high. The moduli are Voigt's averages, an upper bound. Neighbours are counted within 1.32 times the cation's usual distance to its three nearest anions, and their means are over the cations. The mean bond length averages each kind of bond's median. The formation energy is from the elements' crystals and molecules, whose runs had their own cutoff and k-meshes, with no correction. The electrons' responses are plain r²SCAN's. The spectrum is of independent electrons on a finer mesh, with the empty bands raised by HSE06's shift. Tauc's line is fitted where α is 30,000 to 200,000 per cm, and no gap is given where it ends well below the cells' lowest transitions. The index is at 633 nm, from ε∞ in a finite field, with that spectrum's dispersion.", "check_against_measurements": {"summary": "Against measurements on dense films and bulk glasses of oxides and oxynitrides, this method's mean error, and its root-mean-square error in a change, were: density 1% low and 5% (45 cases); Young's modulus 18% low and 21% (29 cases); index 1% high and 3% (34 cases); dielectric constant κ 3% low and 37% (76 cases); Tauc gap 13% low and 23% (31 cases, and 1 with no value). Over amorphous materials of all sorts, they were 1% high and 2% for 50 bond lengths, and 1% high and 13% for 53 coordination numbers. No formation energy or thermal conductivity was compared.", "properties": {"density": {"bar": "met", "least_change_taken_as_resolved": "12%"}, "Young's modulus": {"bar": "missed, with an error in a change of 21% (23% among films), against a bar of 11% and 64% for predicting no change", "least_change_taken_as_resolved": "26%"}, "refractive index": {"bar": "missed, with an error in a change of 4.1% among films, against a bar of 3.5% and 19% for predicting no change", "least_change_taken_as_resolved": "7%"}, "dielectric constant κ": {"bar": "missed, with an error in a change of 37% (45% among films), against a bar of 15% and 90% for predicting no change", "least_change_taken_as_resolved": "45%"}, "Tauc gap": {"bar": "missed, with an error in a change of 23%, against a bar of 9% and 39% for predicting no change", "least_change_taken_as_resolved": "26%"}, "mean bond length": {"bar": "missed, with an error in a change of 2.7% among films, against a bar of 2% and 22% for predicting no change", "least_change_taken_as_resolved": "4%"}, "mean coordination number": {"bar": "missed, with an error in a change of 13% (15% among films), against a bar of 10% and 69% for predicting no change", "least_change_taken_as_resolved": "17%"}}}, "atoms_in_the_cell": {"Ca": 4, "O": 66, "Si": 22, "Zn": 2, "Zr": 8}, "density_g_per_cm3": 3.381, "youngs_modulus_gpa": 71.588, "mean_coordination": 4.75, "mean_bond_length_angstrom": 1.907, "formation_energy_ev_per_atom": -3.131, "static_dielectric_constant": 8.738, "refractive_index": 1.717, "tauc_gap_ev": 5.677, "bulk_modulus_gpa": 38.79, "shear_modulus_gpa": 30.018, "electronic_dielectric_constant": 2.891, "hse06_gap_between_levels_at_gamma_ev": 5.76, "failures": [], "structure_from_the_learned_potential": {"cubic_cell_side_angstrom": 11.016, "positions_angstrom": {"Ca": [[0.813, 2.17, 9.579], [0.453, 4.5, 4.075], [2.909, 8.983, 8.067], [7.134, 0.747, 3.188]], "O": [[4.289, 8.862, 6.015], [1.956, 7.161, 6.836], [10.937, 7.078, 1.867], [9.245, 3.788, 2.914], [10.221, 8.538, 10.956], [0.001, 2.095, 7.583], [8.504, 2.833, 6.865], [8.462, 8.984, 8.66], [8.105, 0.568, 8.483], [0.715, 6.114, 10.449], [8.525, 0.489, 5.27], [6.293, 4.324, 6.81], [4.787, 4.03, 4.502], [5.581, 1.854, 8.67], [6.513, 2.201, 5.095], [8.939, 4.73, 8.838], [0.485, 1.143, 0.719], [10.4, 9.332, 6.515], [1.807, 10.421, 6.469], [1.226, 8.638, 4.637], [5.999, 5.739, 9.409], [1.38, 4.716, 8.308], [6.467, 7.733, 2.981], [6.856, 9.853, 6.58], [4.301, 6.227, 5.682], [5.783, 10.022, 4.132], [4.636, 7.678, 8.698], [6.15, 8.063, 10.835], [10.314, 4.468, 6.224], [7.84, 10.248, 10.848], [10.281, 10.661, 9.587], [8.804, 8.686, 2.191], [1.088, 2.489, 3.015], [2.322, 0.171, 2.29], [0.062, 10.927, 4.547], [4.011, 4.716, 8.112], [5.841, 9.898, 1.621], [2.688, 2.458, 7.832], [7.444, 4.658, 4.667], [3.799, 1.368, 10.669], [2.537, 4.163, 5.925], [0.844, 8.472, 8.895], [2.556, 5.771, 3.963], [7.23, 6.781, 6.885], [0.388, 4.575, 1.655], [6.805, 4.562, 2.094], [5.011, 3.627, 0.281], [2.422, 3.522, 10.86], [8.631, 6.27, 3.133], [3.928, 6.547, 11.015], [9.78, 6.761, 7.202], [3.56, 0.078, 8.395], [5.413, 10.468, 10.034], [2.928, 1.45, 4.573], [8.366, 8.332, 4.744], [10.396, 2.329, 5.02], [9.953, 3.084, 10.762], [6.68, 1.949, 1.52], [0.165, 9.768, 2.03], [7.405, 3.745, 10.665], [9.451, 1.134, 2.863], [1.505, 9.997, 10.858], [3.54, 2.444, 2.107], [9.314, 5.543, 0.317], [5.027, 0.423, 6.216], [3.938, 8.427, 3.19]], "Si": [[4.636, 0.735, 9.418], [1.155, 10.785, 1.25], [0.571, 9.797, 5.564], [5.415, 8.959, 2.905], [5.162, 6.981, 10.124], [9.848, 0.923, 4.418], [6.338, 9.661, 0.059], [8.029, 4.786, 3.125], [3.561, 4.97, 4.945], [0.209, 9.402, 10.029], [8.916, 4.281, 10.376], [3.642, 2.729, 0.517], [10.129, 2.839, 6.544], [6.507, 3.4, 0.983], [8.058, 7.767, 3.306], [2.468, 1.628, 3.042], [10.276, 8.528, 1.556], [2.64, 4.047, 7.576], [8.647, 10.383, 9.409], [10.865, 5.832, 0.793], [6.208, 3.745, 5.261], [5.467, 9.937, 5.752]], "Zn": [[5.547, 3.752, 9.209], [2.507, 5.409, 10.693]], "Zr": [[0.566, 6.59, 8.076], [10.494, 2.627, 1.722], [8.613, 8.47, 6.741], [8.47, 5.075, 6.973], [2.924, 7.719, 4.797], [7.224, 1.08, 6.802], [5.376, 6.268, 7.435], [3.05, 0.967, 6.526]]}}, "structure_relaxed_by_dft": {"cubic_cell_side_angstrom": 10.979, "positions_angstrom": {"Ca": [[0.827, 2.201, 9.51], [0.402, 4.512, 4.031], [2.893, 8.94, 8.082], [7.082, 0.737, 3.172]], "O": [[4.325, 8.714, 6.047], [1.951, 7.084, 6.829], [10.917, 7.059, 1.885], [9.178, 3.76, 2.849], [10.188, 8.495, 10.923], [0.113, 2.033, 7.442], [8.507, 2.825, 6.868], [8.427, 8.95, 8.666], [8.103, 0.587, 8.481], [0.734, 6.102, 10.419], [8.487, 0.478, 5.246], [6.245, 4.323, 6.805], [4.758, 3.975, 4.462], [5.566, 1.836, 8.615], [6.465, 2.169, 5.13], [8.979, 4.78, 8.801], [0.524, 1.135, 0.684], [10.35, 9.35, 6.531], [1.845, 10.316, 6.418], [1.142, 8.538, 4.628], [6.015, 5.74, 9.325], [1.329, 4.656, 8.298], [6.425, 7.699, 2.986], [6.817, 9.841, 6.598], [4.278, 6.166, 5.62], [5.741, 9.972, 4.147], [4.653, 7.703, 8.706], [6.201, 8.035, 10.82], [10.302, 4.46, 6.208], [7.837, 10.252, 10.851], [10.271, 10.624, 9.564], [8.763, 8.653, 2.175], [1.077, 2.467, 2.997], [2.351, 0.167, 2.278], [0.081, 10.908, 4.541], [3.971, 4.786, 8.093], [5.802, 9.872, 1.631], [2.742, 2.471, 7.88], [7.407, 4.606, 4.646], [3.809, 1.354, 10.657], [2.523, 4.116, 5.919], [0.822, 8.417, 8.846], [2.504, 5.72, 3.942], [7.195, 6.78, 6.825], [0.386, 4.551, 1.653], [6.757, 4.606, 2.055], [4.996, 3.63, 0.24], [2.406, 3.511, 10.819], [8.605, 6.253, 3.175], [3.971, 6.519, 0.024], [9.738, 6.752, 7.104], [3.51, 0.07, 8.391], [5.414, 10.423, 9.991], [2.92, 1.459, 4.571], [8.324, 8.367, 4.727], [10.307, 2.354, 4.942], [9.947, 3.094, 10.695], [6.665, 1.984, 1.528], [0.167, 9.752, 2.023], [7.399, 3.75, 10.605], [9.409, 1.101, 2.819], [1.533, 9.913, 10.827], [3.539, 2.462, 2.109], [9.284, 5.552, 0.327], [4.938, 0.385, 6.216], [3.883, 8.402, 3.194]], "Si": [[4.616, 0.725, 9.387], [1.183, 10.741, 1.236], [0.558, 9.748, 5.547], [5.369, 8.924, 2.911], [5.201, 6.963, 10.104], [9.803, 0.911, 4.38], [6.339, 9.638, 0.075], [7.982, 4.775, 3.1], [3.526, 4.909, 4.907], [0.22, 9.35, 9.995], [8.907, 4.296, 10.33], [3.635, 2.729, 0.513], [10.126, 2.823, 6.492], [6.485, 3.424, 0.953], [8.02, 7.754, 3.307], [2.47, 1.627, 3.036], [10.244, 8.504, 1.561], [2.627, 4.049, 7.574], [8.634, 10.358, 9.405], [10.841, 5.821, 0.798], [6.163, 3.72, 5.262], [5.423, 9.875, 5.765]], "Zn": [[5.526, 3.764, 9.097], [2.533, 5.402, 10.679]], "Zr": [[0.524, 6.528, 8.054], [10.462, 2.594, 1.69], [8.57, 8.47, 6.729], [8.44, 5.07, 6.937], [2.872, 7.66, 4.789], [7.191, 1.064, 6.806], [5.324, 6.343, 7.372], [2.986, 0.982, 6.529]]}}, "run_times": ["melt and quench on the learned potential PET-MAD-S 1.6 (with VASP's single points, to correct its pressure), 6 runs (99 to 102 atoms): 3,198 to 3,706 s each on 4 vCPUs (Intel Xeon).", "r²SCAN+rVV10 relaxation in VASP, 6 runs (99 to 102 atoms): 695 to 1,819 s each on 16 vCPUs (AMD EPYC, Intel Xeon).", "r²SCAN response to a field in VASP, 4 runs (99 to 102 atoms): 1,129 to 2,164 s each on 16 vCPUs (AMD EPYC, Intel Xeon).", "r²SCAN+rVV10 force constants in VASP, 4 runs (99 to 102 atoms): 987 to 1,347 s each on 16 vCPUs (AMD EPYC, Intel Xeon).", "r²SCAN+rVV10 elastic constants in VASP, 6 runs (99 to 102 atoms): 1,744 to 3,118 s each on 16 vCPUs (AMD EPYC, Intel Xeon).", "HSE06 levels in VASP, 4 runs (99 to 102 atoms): 153 to 242 s each on 16 vCPUs (AMD EPYC, Intel Xeon).", "r²SCAN optical spectrum in VASP, 4 runs (99 to 102 atoms): 467 to 782 s each on 16 vCPUs (AMD EPYC, Intel Xeon).", "r²SCAN response to a field in VASP (again, by damped steps, as the Born charges had missed their sum rule) (102 atoms): 2,904 s on 16 vCPUs (AMD EPYC)."]}